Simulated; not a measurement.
{"formula": "LiNO3", "space_group": "R-3c", "property": "relaxed structure and ground state", "method": {"name": "r²SCAN+D3", "program": "dft", "in_general": "The crystal is relaxed with density functional theory in a plane-wave PAW code, using r²SCAN+D3, with spin. That is r²SCAN, a meta-GGA functional, with the D3(BJ) correction for dispersion forces. DFT starts from a learned potential's guess (PET-MAD or PET-OMat) where that lies near the starting structure, and from the starting structure too where the guess goes far. A few collinear magnetic orders are tried wherever a moment survives, and the relaxation keeps the starting symmetry unless such an order lowers it. All this is at 0 K, for perfectly ordered crystals, without zero-point energy, spin–orbit coupling or a Hubbard U. D3 adds an attraction between pairs of atoms, whose strength goes by their elements and their numbers of neighbours. It is used with Becke–Johnson damping and without its three-body term. D4 has one, but its pair terms differ too, since they depend on charges and have other fitted numbers. In the binding between layers, chains or molecules, that difference outweighed the triples in about half of 38 crystals that we compared. For some elements the pairs' strength can change abruptly with the number of neighbours, which put steps of up to 75 meV per atom in the energies of their measured crystals as we scaled the cells. Such steps turned up with Cr, Mn, Fe, Co, Ni, Ge, Mo, Tc, Ru, Pd, In, Sn, W, Re, Tl and Pb, though seldom with some of them."}, "structure": {"cell": {"a": 4.653, "c": 14.818}, "sites": [["Li", "6b", 0, 0, 0], ["N", "6a", 0, 0, 0.25], ["O", "18e", 0.2686, 0, 0.25]], "relaxed_in": "r²SCAN+D3", "starting_structure": "a calculated one from the Materials Project", "before_relaxation": {"space_group": "R-3c", "cell": {"a": 4.655, "c": 14.836}, "sites": [["Li", "6b", 0, 0, 0], ["N", "6a", 0, 0, 0.25], ["O", "18e", 0.2702, 0, 0.25]]}}, "values": {"volume_Å3_per_atom": 9.26, "density_g_per_cm3": 2.47, "formation_energy_eV_per_atom": -1.064, "band_gap_eV": 3.68, "least_direct_gap_eV": 4.04, "magnetic_order": "none"}, "notes_on_the_results": {"notes": ["Relaxed LiNO₃: space group R-3c, 10 atoms in the primitive cell, 9.26 Å³ per atom, 2.47 g/cm³", "Neighbours: Li has 6 O at 2.12 Å [LiO₆ octahedron]. N has 3 O at 1.25 Å. O has 1 N at 1.25 Å and 2 Li at 2.12 Å. The shortest Li–Li distance is 3.65 Å.", "Formation energy: −1.064 eV per atom, from bcc Li (space group Im-3m), N₂ molecules and O₂ molecules.", "Magnetism: no moments survive from a start with parallel spins.", "Band gap (r²SCAN+D3): 3.68 eV, indirect, from a point near k = (0.24, 0.38, 1) to a point near k = (0, 0, 0.73). The least direct gap is 4.04 eV, at the zone-boundary point k = (0, 0.5, 1). Here k is in the reciprocal axes of the conventional cell."]}, "run_times": {"this_calculation": ["r²SCAN+D3 single point, 2 runs (10 atoms): 4 s (108 k-points, spin-polarised) and 4 s (448 k-points) on 4 vCPUs (AMD EPYC).", "r²SCAN+D3 relaxation (10 atoms, 108 k-points, 6 steps): 4 s on 4 vCPUs (AMD EPYC).", "r²SCAN+D3 single point with band energies, 3 runs (10 atoms, 100 k-points): from 4 s (bands at 25 k-points) to 5 s (bands at 57 k-points) on 4 vCPUs (AMD EPYC), summing to 14 s.", "s-dftd3, D3 dispersion energies at several volumes (10 atoms): 1 s on 4 vCPUs (AMD EPYC).", "Together these used 1.8 vCPU-minutes."]}}